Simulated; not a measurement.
{"step": "Rh(hfac)(CO)2* → Rh(CF3C(O)CC(CF3)O)(CO)2* + H*", "covered_by": "O*, 10 in the cell, or 5.6 a nm²", "abbreviations": {"hfac": "hexafluoroacetylacetonate, C5HO2F6"}, "face": "Rh(211)", "about": "Part of a network of reactions for the thermal atomic layer deposition of Rh on itself. The slab was cut from the crystal at rev-vdW-DF2's lattice (a = 3.811 Å), and is 8.4 Å thick, with its lowest 50% of atoms held. It has (111) terraces three atoms wide, between (100) steps. In rev-vdW-DF2's tests of this slab with Cl, CO and an adatom, a finer k-mesh than the energies' moved an energy of adsorption by up to 0.02 eV (1.3%), a wider cell (where the site was the same) by 0.006 eV (0.4%), and more held layers by 0.03 eV (1.7%), where the percentages are of those energies' mean size. The clean slab has no moment in rev-vdW-DF2, but r²SCAN+rVV10 has a magnetic state that is 2 meV an atom lower, which isn't used.", "method": "Plane-wave PAW DFT in our DFT code. rev-vdW-DF2 made the structures and vibrations, from starts that learned potentials proposed, and r²SCAN+rVV10, optB88-vdW and RPBE are single points on those structures. optB88-vdW is close kin to rev-vdW-DF2, so their agreement shows little. RPBE has no dispersion, so it binds large fragments too weakly, to the slab and to each other. A star marks what is adsorbed. Energies are electronic, with no zero-point energy unless they say so. PET-MAD ran with D3 dispersion. The slab is Rh120, with its lowest 60 atoms held, in a cell of 1.78 nm² by 25 Å, with a dipole correction. Its k-mesh is 2×2 shifted for structures and 2×2 shifted for energies, which are extrapolated from a Gaussian smearing of 0.2 eV. Each energy had a search for lower electronic states. rev-vdW-DF2's also tested for a magnet, and the other methods have spin only where it found one. In a bond or a structure the slab's atoms are marked (s) and the layer's (l), and z is from the slab's highest atom under the layer alone. Atoms count as bonded within 1.22 times the sum of their covalent radii plus 0.1 Å, and hollows of different stacking aren't told apart. Wavenumbers are with the slab held still, so by the reduced mass the stretch of a bond to one of its atoms is too low, by up to about half where that atom is much the lighter. The layer is held still too, so the stretch of a heavy atom's bond to one of its light atoms can be several times too low. The layer's copies are spectators, and whatever the equation names is added to them. Every structure has that same count, which stay whole on the slab but are arranged anew, and its energy is taken against the layer alone, as its own search arranged it, which needn't be the lowest way. What is added can squeeze the spectators into the rest of a small cell, which can cost more than on a wide face at this coverage. Only a metal atom that is added, bare or in a complex, may bond to spectators, and not if one of its ligands is their like. Any other bond to one counts as another species, and so as another step. Whether such a layer would form, or last at a process's temperature, isn't tested here. Each reactant and product is at its lowest found, in a cell of its own with the whole layer. But Rh(hfac)(CO)2* was sought by landing the free molecule, so a lower form may lie behind a barrier. A path may pass through such a form, and the values still count from the given one.", "the_layer_alone_in_rev-vdW-DF2": {"copies_by_their_bonds": {"O to 3 Rh": 10}}, "search": "The learned potential PET-MAD began 18 scans and 40 guesses with the bonds half made, tried tops in 64 further arrangements of the spectators, and refined the lowest. DFT tried 3 of its lowest paths, and a lower one may exist. Moves between sites, of the spectators too, are taken to be faster than the step.", "known_errors": ["Against 15 barriers of small molecules on Ru, Rh, Ir and NiAl, derived from measurements (three are those of functionals that match molecular beams, one of them RPBE), the mean absolute error was 0.41 eV (46% of the mean size) in rev-vdW-DF2, 0.50 (55%) in r²SCAN+rVV10, 0.35 (39%) in optB88-vdW and 0.16 (18%) in RPBE. On average rev-vdW-DF2 put the 7 from the gas 0.56 eV (77%) too low, the 5 splittings on the surface 0.29 eV (31%) too low and the 3 recombinations 0.28 eV (22%) too high. In rev-vdW-DF2, 29 differences between them of over 0.2 eV (0.87 on average) were 58% off, and 86% had the right sign. So rev-vdW-DF2 missed our pass mark (0.2 eV and 25%, with differences under 50% off and 85% right in sign). RPBE met it. Trends between faces are barely tested. No measured case had a halogen, a precursor or a large ligand, or was on Mo or a silicide.", "In all 26 whole reactions that were checked against tabulated enthalpies (of metal halides, carbonyls and RuO₄), all four methods put the way from the gaseous precursor to the film too far uphill, by a mean 1.6 to 1.9 eV a molecule (47% to 57% of the mean size). Their spread doesn't show this error, and how it's shared among the steps is unknown.", "That check is of clean faces. Among spectators only two values were checked, water's binding among O on Ru and CO's barrier to burning among O on Rh (with 0.44 of a layer, against the measured 0.5), and the mean absolute error was 0.18 eV (20% of the mean size) in rev-vdW-DF2, 0.33 (37%) in r²SCAN+rVV10, 0.18 (21%) in optB88-vdW and 0.27 (30%) in RPBE. These are too few for a pass.", "A lower arrangement may exist. A fragment that is no step's reactant has seldom had such a start.", "Of 161 random states and tops on covered faces, a search twice as long from another seed found one lower by over 0.1 eV for 29 (18%), by 1.12 eV at most, and only a higher one for 25. It found one for 1 of the 2 that had none.", "In 14 random cases with no spin in the narrower cells, VASP's r²SCAN+rVV10 gave the saddles' heights over their two ends within 0.008 eV of this program's on average (1.0% of their mean size), and 0.04 eV at worst."], "outcome": "The top is a saddle that was converged on DFT's forces, with a negative curvature along its mode. DFT relaxations from its two sides gave the structures before and after it. Those could stop at 0.05 eV/Å, so either may be a shelf and no true minimum.", "top_above_the_reactants_eV": {"covered": {"rev-vdW-DF2": 1.44, "r²SCAN+rVV10": 1.41, "optB88-vdW": 1.52, "RPBE": 2.0, "range": "0.59 eV, 37% of their mean size (0.11 eV without RPBE)"}, "clean": {"rev-vdW-DF2": 1.41, "r²SCAN+rVV10": 1.39, "optB88-vdW": 1.52, "RPBE": 1.71}}, "top_above_the_free_molecule_eV": {"covered": {"rev-vdW-DF2": -0.69, "r²SCAN+rVV10": -1.34, "optB88-vdW": -0.66, "RPBE": 2.28, "range": "3.62 eV, 291% of their mean size (0.68 eV without RPBE)", "signs": "differ, but only by RPBE's"}, "clean": {"rev-vdW-DF2": -2.63, "r²SCAN+rVV10": -3.41, "optB88-vdW": -2.56, "RPBE": 0.2}}, "rise_of_the_top_from_the_clean_face_eV": {"rev-vdW-DF2": 1.94, "r²SCAN+rVV10": 2.07, "optB88-vdW": 1.9, "RPBE": 2.08, "range": "0.18 eV, 9% of their mean size (0.17 eV without RPBE)", "signs": "agree"}, "entrance": "PET-MAD pressed the molecule through the layer onto the slab and lifted it off in several ways, and DFT relaxed only the highest point of the lowest one or two, with the height of its centre held and springs that keep its bonds from stretching far, which can raise it. A point whose layer then moved by over 0.8 Å is passed over, so the easiest way in may be lower. It lay 2.9 Å from the slab, and at -0.44 eV against the free molecule in rev-vdW-DF2. So no clear barrier over the gas was seen, but the potential may hide one further in.", "rates": {"about": "By transition-state theory, at kT/h over the highest in free energy of the top and the two sides, with no tunnelling, diffusion or count of equivalent paths. Where two fragments meet, a constant is per site, and is to be multiplied by both coverages. The adsorbate's atoms vibrate harmonically on a rigid slab, with imaginary modes and those under 50 cm⁻¹ raised to that, which understates the entropy of what is loosely bound. They leave out the layer's own vibrations and the entropy of its arrangements. The products apart have no energy here, so no rise to them is counted.", "°C": [200, 300, 400], "forward": {"rev-vdW-DF2_zero_point_change_to_the_top_eV": -0.21, "rev-vdW-DF2_prefactor_over_the_top_at_300_°C_per_s": "5.2e+12", "log10_rate_constant_per_s": {"rev-vdW-DF2": [-0.5, 1.9, 3.6], "r²SCAN+rVV10": [-0.2, 2.1, 3.8], "optB88-vdW": [-1.4, 1.1, 2.9], "RPBE": [-6.5, -3.0, -0.6], "range": [6.3, 5.1, 4.4], "range_without_RPBE": [1.2, 1.0, 0.9]}}, "from_the_gas": {"about": "Of an ideal gas that is trapped at every collision, and then either leaves or takes this step, on 15 sites a nm². It assumes a free way to where the path begins, which may be a ready hole in the layer, so the real chance may be orders of magnitude lower.", "collisions_per_site_and_s_at_10_Pa": [4200.0, 3800.0, 3500.0], "log10_chance_per_collision_if_the_way_in_is_free": {"rev-vdW-DF2": [0.0, 0.0, -0.2], "r²SCAN+rVV10": [0.0, 0.0, 0.0], "optB88-vdW": [0.0, 0.0, -0.2], "RPBE": [-28.8, -24.8, -21.9], "range": [28.8, 24.8, 21.9], "range_without_RPBE": [0.0, 0.0, 0.2]}}}, "in_rev-vdW-DF2": {"apart": {"Rh(hfac)(CO)2*": "Rh to 5 Rh; C to 1 Rh; C to 2 Rh"}, "along_the_path": {"before": {"eV_against_the_top_on_the_structures_mesh": -0.97, "parting_C8–H9_Å": 1.1, "bonded": "Rh to 4 Rh; C to 1 Rh (×4)"}, "top": {"eV_against_the_top_on_the_structures_mesh": 0.0, "parting_C8–H9_Å": 1.72, "bonded": "Rh to 4 Rh; C to 1 Rh (×3); C to 2 Rh; H to 1 Rh"}, "after": {"eV_against_the_top_on_the_structures_mesh": -0.44, "parting_C8–H9_Å": 2.63, "bonded": "Rh to 4 Rh; C to 1 Rh (×3); C to 2 Rh; H to 2 Rh"}}, "at_the_top": {"bonds_to_the_slab_Å": {"Rh1–Rh(s)": [2.66, 2.78, 2.88, 2.99], "C2–Rh(s)": [2.01], "C4–Rh(s)": [1.91], "C8–Rh(s)": [2.0, 2.17], "H9–Rh(s)": [1.62], "C10–Rh(s)": [2.16]}, "own_bonds_Å": {"Rh1–C2": 1.97, "C2–O3": 1.18, "Rh1–C4": 2.09, "C4–O5": 1.18, "Rh1–O6": 2.16, "O6–C7": 1.25, "C7–C8": 1.45, "C8–C10": 1.48, "Rh1–O11": 2.07, "C10–O11": 1.32, "C10–C12": 1.54, "C12–F13": 1.35, "C12–F14": 1.34, "C12–F15": 1.35, "C7–C16": 1.55, "C16–F17": 1.35, "C16–F18": 1.36, "C16–F19": 1.34}, "bader_charge_e": -0.56, "bader_charges_e": {"Rh1": 0.61, "C2": 0.86, "O3": -1.06, "C4": 0.85, "O5": -1.05, "O6": -1.04, "C7": 0.87, "C8": -0.19, "C10": 0.64, "O11": -0.96, "C12": 1.79, "F13": -0.61, "F14": -0.62, "F15": -0.63, "C16": 1.8, "F17": -0.64, "F18": -0.6, "F19": -0.62}, "work_function_eV": {"the_layer_alone": 5.63, "with_it": 6.08}, "wavenumbers_cm-1": "813i 33 42 52 61 65 69 78 86 96 101 113 122 139 176 193 209 218 222 238 257 290 339 347 375 390 402 430 435 444 459 462 471 483 492 505 565 577 611 640 678 721 780 865 1031 1066 1087 1110 1125 1142 1190 1218 1262 1478 1812 1836 1855", "to_the_nearest_spectators_Å": ["O6–O(l) 2.86", "C2–O(l) 2.87", "F15–O(l) 2.88"], "structure_Å": "Rh1 0.00 0.00 1.13; C2 -0.93 1.72 1.34; O3 -0.81 2.65 2.05; C4 1.89 0.88 1.21; O5 2.29 1.14 2.29; O6 1.13 -1.78 1.61; C7 0.46 -2.82 1.78; C8 -0.95 -2.93 1.42; H9 -1.51 -4.55 1.50; C10 -1.84 -1.92 2.04; O11 -1.30 -0.81 2.52; C12 -3.14 -2.30 2.77; F13 -2.85 -2.50 4.08; F14 -4.05 -1.32 2.68; F15 -3.68 -3.45 2.30; C16 1.15 -3.92 2.64; F17 0.87 -5.17 2.24; F18 0.69 -3.77 3.90; F19 2.47 -3.75 2.63; Rh(s) 0.34 -1.06 -1.64; Rh(s) 2.12 0.73 -0.68; Rh(s) -1.75 -1.60 -0.09; Rh(s) -2.27 1.11 -0.04; Rh(s) -1.28 -4.23 -0.07; O(l) 3.82 -1.47 0.70; O(l) -3.73 2.14 0.85; O(l) -5.03 -2.22 0.07"}}, "notes": ["Rh(hfac)(CO)2* is bound differently on the clean face (Rh to 5 Rh; C to 1 Rh (×4); O to 1 Rh), so the two faces' values are of unlike states.", "In RPBE the reactant lies above the free molecule at this structure, so barriers and rates from that state mean little there."], "run_times": ["a search for a fragment's layers with the learned potential PET-MAD (160 atoms): 5,590 s on 16 vCPUs (Intel Xeon).", "anneals by molecular dynamics, and relaxations with a learned potential, and not DFT (130 atoms): 33 s on one shared H100.", "relaxations with a learned potential, and not DFT (130 atoms): 1 s on one shared H100.", "rev-vdW-DF2 relaxation of a slab in our DFT code, 4 runs (130 atoms): 107 to 210 s each on 16 vCPUs (AMD EPYC, Intel Xeon).", "rev-vdW-DF2 single point on a slab in our DFT code, with a search for lower electronic states, 4 runs (130 to 149 atoms): 99 to 715 s each on 16 vCPUs (AMD EPYC, Intel Xeon).", "a search for a fragment's poses with the learned potential PET-MAD (139 atoms): 3,197 s on 16 vCPUs (Intel Xeon).", "a search for a step's saddles with the learned potential PET-MAD, 2 runs (139 to 149 atoms): 2,018 to 2,450 s each on 16 vCPUs (AMD EPYC, Intel Xeon).", "a search for a fragment's poses among spectators with the learned potential PET-MAD (149 atoms): 2,666 s on 16 vCPUs (Intel Xeon).", "rev-vdW-DF2 search for a saddle and its ends in our DFT code, with the learned potential PET-MAD choosing the steps (149 atoms): 2,797 s on 16 vCPUs (AMD EPYC).", "r²SCAN+rVV10 single point on a slab in our DFT code, with a search for lower electronic states, 2 runs (130 to 149 atoms): 222 to 517 s each on 16 vCPUs (AMD EPYC, Intel Xeon).", "optB88-vdW single point on a slab in our DFT code, with a search for lower electronic states, 2 runs (130 to 149 atoms): 93 to 99 s each on 16 vCPUs (AMD EPYC).", "RPBE single point on a slab in our DFT code, with a search for lower electronic states, 2 runs (130 to 149 atoms): 68 to 165 s each on 16 vCPUs (AMD EPYC, Intel Xeon).", "rev-vdW-DF2 force constants of an adsorbate by finite differences in our DFT code, 4 runs (149 atoms): 1,436 to 3,189 s each on 16 vCPUs (AMD EPYC, Intel Xeon)."]}